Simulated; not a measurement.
{"formula": "SrAg3Zn2", "space_group": "Cmcm", "property": "relaxed structure and formation energy", "method": {"name": "r²SCAN", "program": "dft", "known_error": "On alloys and other crystals with few anions or none in our tests, it missed measured formation enthalpies by 0.05 eV per atom and volumes by 1.5% on average. Its competing phases and elements may have used any of our builds. Put on one zero, their energies agreed within 0.13 meV per atom in nine of ten, but about one magnetic run in fifty ended in another state."}, "notes": ["A learned potential took the relaxation's first steps, and DFT finished it. No distortion of lower symmetry was looked for, except any that an order of spins or orbitals brings, so the crystal may be unstable against one.", "The hull is built from a list of measured and predicted phases of these elements, in the same method. Most of those were relaxed by a learned potential and then loosely by DFT, which in a few left the potential's cell as it was.", "In our tests the cohesive energies of 22 transition metals missed by 0.4 eV per atom on average, and a compound carries its elements' errors in proportion.", "The states at the Fermi level are averaged over about 0.1 eV.", "A label such as Ag1 counts that element's sites, in the structure's order.", "The formation energy is relative to fcc Sr (ferromagnetic in r²SCAN, unlike the real metal; the moments lower that metal by about 8 meV per Sr atom), fcc Ag and hcp Zn.", "Our list of phases has no other structure of this formula, so none was compared."], "values": {"formation_energy_eV_per_atom": -0.211, "energy_above_hull_meV_per_atom": 10, "cohesive_energy_eV_per_atom": 2.44, "band_gap_eV": 0.0, "states_at_fermi_level_per_eV_per_atom": 0.38, "unenhanced_sommerfeld_coefficient_mJ_per_K2_per_mol_of_atoms": 0.91, "density_g_per_cm3": 7.17, "volume_Å3_per_atom": 20.92, "magnetic_order": "none", "dimensions_of_bonding": 3, "is_polar": false, "nearest_neighbours_Å": {"Ag–Zn": 2.63, "Sr–Ag": 3.35}, "neighbours": {"Sr": "11 Ag (9 at 3.35 to 3.53 and 2 at 4.22 Å), 8 Zn (4 at 3.61 and 4 at 3.92 Å) and 2 Sr at 4.20 Å", "Ag1": "4 Zn at 2.74 Å, 4 Ag (2 at 2.77 and 2 at 2.84 Å) and 3 Sr (1 at 3.38 and 2 at 3.53 Å)", "Ag2": "4 Zn (2 at 2.63 and 2 at 2.77 Å), 3 Ag (1 at 2.77 and 2 at 2.94 Å) and 4 Sr (1 at 3.35, 2 at 3.36 and 1 at 4.22 Å) [2 more Ag at 4.05 to 4.16 Å]", "Zn": "6 Ag (2 at 2.63, 2 at 2.74 and 2 at 2.77 Å), 2 Zn at 2.65 Å and 2 Sr at 3.61 Å"}, "lowest_mixture_of_other_formulas": [{"formula": "Sr2Ag6Zn3", "space_group": "R-3c", "share_of_atoms": 0.789, "formation_energy_eV_per_atom": -0.226, "structure_is_by_analogy": true}, {"formula": "Sr4Zn51", "space_group": "R-3", "share_of_atoms": 0.127, "formation_energy_eV_per_atom": -0.219, "structure_is_from": "the Materials Project"}, {"formula": "SrAg5", "space_group": "P6/mmm", "share_of_atoms": 0.083, "formation_energy_eV_per_atom": -0.181, "structure_is_from": "the Materials Project"}], "energy_above_that_mixture_meV_per_atom": 10}, "structure": {"cell": {"a": 10.567, "b": 8.979, "c": 5.291}, "sites": [["Sr", "4c", 0, 0.1816, 0.25], ["Ag", "4c", 0, 0.5577, 0.25], ["Ag", "8g", 0.1916, 0.769, 0.25], ["Zn", "8e", 0.2785, 0, 0]], "relaxed_in": "r²SCAN", "before_relaxation": {"source": "a calculated one from the Alexandria database", "space_group": "Cmcm", "cell": {"a": 10.705, "b": 9.018, "c": 5.4}, "sites": [["Sr", "4c", 0, 0.1832, 0.25], ["Ag", "4c", 0, 0.5573, 0.25], ["Ag", "8g", 0.1907, 0.7703, 0.25], ["Zn", "8e", 0.2801, 0, 0]]}}, "notes_on_the_results": {"notes": ["The relaxed crystal is itself among the listed phases, one from Alexandria.", "No lower state came from starting with parallel spins."]}, "run_times": {"relaxation_and_ground_state": ["The learned potential PET-MAD, first guess at the structure, which DFT may not use (12 atoms): 11 s on 4 vCPUs (Intel Xeon).", "r²SCAN single point, 4 runs (12 atoms): from 11 s (128 k-points, light settings) to 22 s (128 k-points, spin-polarised, light settings) on 4 vCPUs (AMD EPYC), summing to 71 s.", "r²SCAN single point (12 atoms, 360 k-points): 12 s on 16 vCPUs (AMD EPYC).", "r²SCAN relaxation (12 atoms, 180 k-points, 6 steps): 13 s on 16 vCPUs (AMD EPYC).", "r²SCAN single point with band energies (12 atoms, 192 k-points, bands at 171 k-points): 19 s on 16 vCPUs (AMD EPYC).", "Together these used 17 vCPU-minutes."]}}